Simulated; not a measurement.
{"formula": "Y3ScP4", "space_group": "P2/c", "property": "Bader charges", "method": {"name": "r²SCAN, with Bader's analysis of the density", "program": "our DFT code", "known_error": "In our tests on over 100 crystals, our DFT code's and VASP's mean charges of an element differed by 0.01 e in the median, and by about 0.3 e at most, in perchlorates, where our DFT code's match a calculation with all the electrons."}, "notes": ["A Bader charge is not an oxidation state: in a salt it's usually smaller, and in an alloy it also counts how the atoms share the space.", "Our own script averages the atoms' charges, and gives any maximum of the density on a bond between two like atoms of a non-metal or metalloid to those atoms.", "Electrons between the atoms, as in an electride, count as an atom's unless the density has a maximum there."], "structure": {"cell": {"a": 6.853, "b": 7.919, "c": 6.859, "beta": 109.47}, "sites": [["Y", "2e", 0, 0.1238, 0.25], ["Y", "2e", 0, 0.6268, 0.25], ["Y", "2f", 0.5, 0.3735, 0.25], ["Sc", "2f", 0.5, 0.8765, 0.25], ["P", "4g", 0.2543, 0.3696, 0.5054], ["P", "4g", 0.2606, 0.1193, 0.9994]], "relaxed_in": "r²SCAN", "starting_structure": "a calculated one from the Alexandria database"}, "values": {"mean_charges_e": {"Y": 1.85, "Sc": 1.75, "P": -1.82}, "mean_basin_volumes_Å3": {"Y": 14.8, "Sc": 11.2, "P": 30.0}}, "ground_state": {"method": "r²SCAN", "program": "our DFT code", "energy_above_hull_meV_per_atom": 22, "magnetic_order": "none"}, "run_times": {"this_property": ["Our DFT code, r²SCAN single point with Bader charges (16 atoms, 280 k-points): 11 s on 16 vCPUs (AMD EPYC)."]}}